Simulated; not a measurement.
{"formula": "CsFeCr2O8", "space_group": "P-3", "property": "effective masses", "method": {"name": "r²SCAN+U without spin–orbit coupling or phonons, as the bare bands' conductivity masses, averaged over each edge's carriers at 300 K", "program": "The DFT code and BoltzTraP2 26.3.1"}, "notes": ["A carrier's mass is the harmonic mean over directions.", "The distance to the next band is the least at one k-point, among the states within 0.1 eV of the edge.", "The masses are averaged over magnetic domains.", "The moments are held in their order, which a real crystal may have lost at 300 K. Another order, even of nearly the same energy, can halve or double a heavy mass.", "Values are capped at 50 mₑ. A heavier mass is only rough, and the interpolation's noise can make it far too light.", "These masses can depend strongly on the U, and with the same U two codes differed by a quarter in one of our tests. Real carriers in such a crystal may hop as small polarons, which are left out.", "The remaining notes are on the crystal's structure and ground state.", "In our tests on oxides, the gap in r²SCAN with a U missed measured ones by 0.5 eV on average, and was about as often too wide as too narrow.", "r²SCAN+U can choose the wrong magnetic order, or give one to a crystal that really has none."], "caution": "Some of these results are doubtful; see the notes after them.", "values": {"electron_mass_mₑ": 3.0, "electron_masses_by_direction_mₑ": {"in the ab plane": 2.0, "along c": "over 50"}, "electron_density_of_states_mass_mₑ": 6.2, "effective_density_of_conduction_states_at_300_K_per_cm3": 3.9e+20, "distance_to_the_next_conduction_band_of_its_spin_eV": 0.11, "hole_mass_mₑ": 6.4, "hole_masses_by_direction_mₑ": {"in the ab plane": 5.3, "along c": 11}, "hole_density_of_states_mass_mₑ": 7.0, "effective_density_of_valence_states_at_300_K_per_cm3": 4.7e+20, "distance_to_the_next_valence_band_of_its_spin_eV": 0.01}, "structure": {"cell": {"a": 5.31, "c": 8.208}, "sites": [["Cs", "1a", 0, 0, 0], ["Fe", "1b", 0, 0, 0.5], ["Cr", "2d", "1/3", "2/3", 0.2945], ["O", "2d", "1/3", "2/3", 0.0994], ["O", "6g", 0.0898, 0.3375, 0.3572]], "relaxed_in": "r²SCAN+U (U = 2.5 eV on Fe and 1 eV on Cr)", "starting_structure": "a calculated one from the Alexandria database"}, "ground_state": {"method": "r²SCAN+U", "program": "dft", "energy_above_hull_meV_per_atom": 0, "magnetic_order": "antiferromagnetic"}, "notes_on_the_results": {"notes": ["Electrons: 2.04 mₑ in the ab plane and 100 along c, with a harmonic mean of 3.04. Their density-of-states mass, with all bands and valleys, is 6.18 mₑ. At the edge's own wavevector, the next band of its spin lies 0.18 eV higher. Among the states within 0.1 eV of the edge, that vertical distance falls to about 0.11 eV.", "The magnetic cell is twice as large as the crystal's primitive cell. That folds the bands, so the next band can be the same one, brought from another wavevector."], "on_the_method": {"known_error": "We have no test on magnets or on bands as narrow as its electrons' and holes', whose masses depend strongly on the functional and the U, and whose real carriers often hop as small polarons."}}, "run_times": {"this_property": ["r²SCAN+U single point with band energies, 6 runs (24 atoms, 96 k-points, spin-polarised): from 19 s (bands at 1 k-point) to 3.7 min (bands at 304 k-points) on 16 vCPUs, summing to 13 min.", "BoltzTraP2, band interpolation and Boltzmann transport (24 atoms, 22 bands, 443 irreducible k-points): 12 s on 4 vCPUs (Intel Xeon).", "Together these used 3.4 vCPU-hours."]}}